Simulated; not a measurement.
{"formula": "C22H16Cl2CuN8O8", "space_group": "P-1", "property": "magnetic ground state among collinear orders", "method": {"name": "r²SCAN+rVV10", "program": "dft", "known_error": "On insulators without a U in our tests, it told rightly whether a magnet has a net moment or is an antiferromagnet in 124 of 135, missed measured ordered moments by 0.4 μB on average, and gave an order to 9 of 22 that really have none. Its competing phases and elements may have used any of our builds. Put on one zero, their energies agreed within 0.13 meV per atom in nine of ten, but about one magnetic run in fifty ended in another state."}, "notes": ["The moments are spins alone, and a site's is that within a sphere whose radius is about 0.4 of its atom's shortest bond.", "A label such as N1 counts that element's sites, in the structure's order.", "Without a U, the gap in r²SCAN+rVV10 of a compound with moments on an open d shell can be several times too narrow."], "caution": "Some of these results are doubtful; see the notes after them.", "structure": {"cell": {"a": 7.329, "b": 8.921, "c": 9.683, "alpha": 93.07, "beta": 108.46, "gamma": 103.46}, "sites": [["Cu", "1a", 0, 0, 0], ["C", "2i", 0.049, 0.8092, 0.2329], ["C", "2i", 0.1354, 0.7431, 0.3551], ["C", "2i", 0.1615, 0.219, 0.8459], ["C", "2i", 0.2877, 0.5202, 0.1269], ["C", "2i", 0.3174, 0.6252, 0.0334], ["C", "2i", 0.3584, 0.4208, 0.7373], ["C", "2i", 0.3416, 0.7829, 0.4166], ["C", "2i", 0.3585, 0.9488, 0.2332], ["C", "2i", 0.4551, 0.8859, 0.3548], ["C", "2i", 0.4513, 0.4975, 0.2417], ["C", "2i", 0.4866, 0.2905, 0.9453], ["O", "2i", 0.0061, 0.2124, 0.1686], ["O", "2i", 0.032, 0.633, 0.642], ["O", "2i", 0.145, 0.9085, 0.6683], ["O", "2i", 0.2013, 0.2157, 0.4169], ["N", "2i", 0.1603, 0.9116, 0.1731], ["N", "2i", 0.221, 0.1437, 0.9594], ["N", "2i", 0.3276, 0.3149, 0.8313], ["N", "2i", 0.4191, 0.1852, 0.0218], ["H", "2i", 0.0471, 0.6632, 0.4036], ["H", "2i", 0.1396, 0.4517, 0.1149], ["H", "2i", 0.1987, 0.6486, 0.9444], ["H", "2i", 0.2301, 0.4351, 0.6518], ["H", "2i", 0.3839, 0.0805, 0.6001], ["H", "2i", 0.4129, 0.7344, 0.5132], ["H", "2i", 0.4413, 0.0313, 0.1822], ["H", "2i", 0.4249, 0.4131, 0.3142], ["Cl", "2i", 0.007, 0.2206, 0.3204]], "relaxed_in": "r²SCAN+rVV10", "starting_structure": "a measured one from the Crystallography Open Database"}, "values": {"magnetic_order": "ferromagnetic", "kind_of_order_is_decided_in_this_method": false, "net_moment_μB_per_formula_unit": 1.0, "magnetisation_T": 0.02, "site_moments_μB": {"Cu": 0.65, "N1": 0.06, "N2": 0.05}}, "ground_state": {"method": "r²SCAN+rVV10", "program": "dft", "energy_above_hull_meV_per_atom": 538}, "notes_on_the_results": {"notes": ["The magnetic order is undecided, since the lowest states are too close to rank with confidence. One of them has opposed spins and no net moment, and the values are for another. The spins lie 7.3 Å or more apart and hardly couple, so they would be paramagnetic at all but the lowest temperatures.", "This is the lowest state found from nine collinear starts. With the full k-points, and relaxed only where that promised a gain, the best other state, in which the share of Cu–Cu pairs that are opposed is none at 7.33 Å, all at 8.92 Å and none at 9.68 Å, lies within 0.1 meV per Cu of it."]}}